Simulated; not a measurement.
{"formula": "LuBiO3", "space_group": "Pnma", "property": "point defect", "of": {"defect": "Cl on O's site", "site": ["O", "8d", 0.1828, 0.5635, 0.669]}, "method": {"name": "HSE06 supercell at one k-point, with the atoms held where r²SCAN left them after a search in PBEsol, and corrected for its size", "program": "VASP 6.6.1, with our DFT code for the band gap and the permittivities, and pydefect 0.10.1 for the correction"}, "notes": ["Only the nearest neighbours are listed, so longer bonds may be left out.", "In such a compound of Bi, HSE06's gap may be too wide as well as too narrow, and the levels' depths err with it.", "The remaining notes are on the crystal's structure and ground state.", "With spin–orbit coupling a gap in r²SCAN is usually too narrow, so it needn't be nearer the real one than the gap without."], "caution": "Some of these results are doubtful; see the notes after them.", "values": {"host_band_gap_eV": 3.96, "stable_charges": null, "transition_levels": [{"charges": "+1/-1", "above_valence_band_eV": null, "below_conduction_band_eV": null}]}, "structure": {"cell": {"a": 6.122, "b": 8.282, "c": 5.683}, "sites": [["Lu", "4a", 0, 0, 0], ["Bi", "4c", 0.0333, 0.25, 0.4878], ["O", "4c", 0.4538, 0.25, 0.639], ["O", "8d", 0.1828, 0.5635, 0.669]], "relaxed_in": "r²SCAN", "starting_structure": "a calculated one from the Open Quantum Materials Database"}, "ground_state": {"method": "r²SCAN", "program": "our DFT code", "energy_above_hull_meV_per_atom": 36, "magnetic_order": "none"}, "notes_on_the_results": {"notes": ["Charges from +1 to −1 were calculated, in a supercell of 80 atoms whose images lie 11.4 Å apart. There, at one mean-value k-point, away from Γ, VASP relaxed 13 defect structures with PBEsol, and then, with r²SCAN, the best at each charge that the defect held. A relaxation stops, often at its first step in the second functional, once it is predicted to gain under 4 meV more in the first or 8 meV in the second, and that gain is counted. One that runs out of steps may have up to 50 meV left. The size correction (after Kumagai and Oba) uses a static permittivity of 25 to 45 by axis. Of two sites it is on the one that is lowest at a charge of +1, by 0.51 eV in PBEsol. Its other charges were started only there, and on another site its levels may differ.", "VASP then ran HSE06 on four of the defect's structures and on the perfect cell, with the atoms held. Those are the states that were stable in r²SCAN or might become so, and the hybrid hasn't tested any other charge. The valence-band top is the perfect cell's highest level, moved by r²SCAN's step from its k-point to the true top, and the gap of 4.0 eV is HSE06's by our DFT code. These values leave out spin–orbit coupling, which narrows the ground state's gap by 0.46 eV.", "The study in r²SCAN has these doubts. At a charge of −1, but for the move of the conduction-band bottom to HSE06's, electrons are bound hardly more deeply than in the perfect crystal, if at all, and may lie on the host. So that charge isn't counted. Whether a charge more negative than +1 is stable isn't known, since that turns on an energy that this method can't give. The hybrid ran only on its structures, so a level beside a charge of −1 isn't settled here either.", "As the Fermi level rises through the gap, the defect's charge seems to go from +1 to −1. (+1/−1) isn't settled, and came out 2.98 eV above the valence-band top and 0.98 eV below the conduction-band bottom. It takes more than one electron at once (negative U), and there the charge 0 lies 0.28 eV higher.", "Counting from the valence-band top, the study from r²SCAN's energies, in the same gap, has (+1/−1) at 2.98 eV. Not all of that study's levels are settled.", "At a charge of +1, it has 2 Lu at 2.55 to 2.58 Å, 3 Bi at 2.74 to 3.01 Å and 2 O at 3.09 Å, where O had 3 Bi at 2.22 to 2.95 Å, 2 Lu at 2.24 Å and 2 O at 3.09 to 3.14 Å. At a charge of −1, it has 2 Lu at 2.53 to 2.58 Å and 3 Bi at 2.80 to 3.03 Å, where O had 3 Bi at 2.22 to 2.95 Å and 2 Lu at 2.24 Å, and one O atom has moved 1.1 Å off its site.", "At a charge of −1 at least one starting structure didn't settle, or rearranged the whole cell, and is left out.", "Another form of this crystal is 5 meV per atom lower, so this one may be unstable to a distortion that this supercell can't hold.", "The remaining notes are on the crystal's structure and ground state.", "Without spin–orbit coupling, a wide gap in r²SCAN of an oxide of Bi is typically within about 10% of the measured edge of absorption."], "on_the_method": {"known_error": "Twenty donors' levels were 0.13 eV from measured ones on average, but the eight deeper than 0.1 eV were 0.3 off and the worst 1.2."}}, "run_times": {"this_property": ["Our DFT code, r²SCAN single point (20 atoms, 36 k-points): 10 s on 4 vCPUs (AMD EPYC).", "Our DFT code, HSE06 single point with band energies (20 atoms, 24 k-points, bands at 3 k-points): 95 s on 16 vCPUs (AMD EPYC).", "Our DFT code, r²SCAN single point with band energies (20 atoms, 64 k-points, bands at 4 k-points): 17 s on 4 vCPUs (AMD EPYC).", "Our DFT code, r²SCAN DFPT Γ-point phonons, permittivity and Born charges with their ground state (20 atoms, 36 k-points, further k-points of its own for the field's response): 74 s on 16 vCPUs (AMD EPYC).", "pydefect, finite-size charge corrections, 22 runs: 2 to 3 s each on 4 vCPUs, summing to 55 s.", "Its runs, timed or not, include those on the perfect crystal, and the semilocal search for the defect's structures."]}}